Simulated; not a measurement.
{"material": "amorphous SiO₂/largely crystalline HfO₂ with an oxide layer of 75% Be and 25% Li", "family": "dipole layers between amorphous silica and largely crystalline hafnia", "design": {"dopant": "Li", "codopant": "Be", "share": 75}, "added_cations_1e14_per_cm2": {"Be": 5.44, "Li": 1.81}, "method": "Learned potentials made this structure. NEP89 quenched the two films, and PET-MAD relaxed them, and then, with every mass set to 25 u, melted the middle of the stack at 5000 K, held it at 3200 K for 4.5 ps, cooled it to 1400 K in 9 ps and then to 100 K, and relaxed it. r²SCAN in our DFT code at 500 eV (PAW, Γ point, dipole correction) then relaxed it for up to 12 steps, towards 0.12 eV/Å. Atoms tagged 0 stayed where the potentials put them, and those tagged 2 moved as one body. The undoped stacks' and crystalline oxides' values were calculated beforehand in our DFT code, with the same PAW files. A threshold shift is the vacuum step of a blank, which is the same stack with a layer of HfO₂, less this stack's.", "check_against_measurements": {"summary": "This method missed its check against measured shifts twice. At first, against the stack with no layer, only three of La, Al, Y, Mg and Sc had the right sign, where four were asked. The blank was brought in after that, and Ti, Ta, Sr and three lanthanides were tried, the last with Y standing in for them in the melt. Differences between layers were then 0.32 V off (root mean square), where 0.25 was allowed and predicting no change gives 0.44. Against the blank, ten of the 11 shifts were too negative, and two of the three measured as positive weren't reproduced. The most negative shift was about twice the largest reported for it, and for the four new elements with negative measured shifts, differences were no better than predicting none. So the check supports a large change's direction, and not its size. Most measured doses are unknown, and two values are inferred from abstracts. The other elements, and the gap, thickness and energy, are unchecked.", "properties": {"threshold shift": {"bar": "missed, with differences between layers 0.32 V off, where 0.25 was allowed and predicting no change gives 0.44, and two of three measured positive shifts not reproduced", "least_change_taken_as_resolved": "0.75 V"}}}, "limits": "There is no silicon channel, gate metal or fixed charge, and the layer was put at the interface by hand. The potentials have no explicit long-range electrostatics. PET-MAD's energies favour large dipoles more than r²SCAN's do, so it probably exaggerates differences between layers. The slab's free faces can set its gap. The melt's height is fixed by an assumed volume for each oxide, which the added thickness mostly repeats.", "zero_of_the_shifts": "The blank only adds HfO₂ to HfO₂, which should shift nothing, yet its vacuum step lies 0.26 ± 0.05 V from that of the stack with no layer, for an unknown cause. So the zero of these shifts is unsure by about that much, and those from the blank were mostly more negative than the measured ones. This layer's mean shift is negative from the blank and positive from the stack with no layer, so the calculation doesn't show which way it moves a threshold.", "cells": 128, "threshold_shift_V": {"mean": -0.21, "standard_error": 0.079}, "added_thickness_angstrom": {"mean": 1.069, "standard_error": 0.02}, "slab_gap_r2SCAN_plus_HSE06_opening_eV": {"mean": 5.056, "standard_error": 0.049}, "energy_per_cation_from_crystalline_oxide_eV": {"mean": 0.191, "standard_error": 0.028}, "single_cells_shifts_V": [0.52, 0.45, 0.53, -0.18, -0.76, 0.33, -0.89, 1.45, 0.58, -0.65, -0.51, -1.73, -1.05, 0.48, 0.55, 0.74, -0.21, -0.84, -0.48, -0.57, -1.55, 0.37, 0.55, 0.41, 1.34, -0.39, -0.91, 0.6, -1.97, -1.38, -0.13, -0.98, -2.15, -0.69, -0.49, -0.75, -0.73, -0.47, -0.42, -0.62, -0.4, 0.21, 1.11, 0.01, -0.19, -0.8, 1.2, 0.18, 0.11, -1.24, 0.87, -0.23, -1.87, 0.85, 1.12, -0.71, -0.59, -0.2, 1.57, -0.62, 0.43, 1.16, -0.15, -0.76, -0.51, -0.56, -0.21, -0.61, 0.07, -0.25, -0.89, 1.0, 1.53, -1.38, -0.33, -1.07, -1.41, -0.21, -2.43, -1.74, 0.12, 0.85, -0.42, -0.63, -0.43, -1.12, -0.3, 0.45, -0.12, 0.33, -0.62, -0.89, 0.23, -1.22, -0.44, 1.41, -2.27, 1.29, 0.2, -1.79, -1.19, -0.14, 0.39, -0.04, -0.69, 1.03, -1.03, -0.36, -1.41, 1.41, -1.19, -0.94, -0.33, 0.25, 0.65, 1.08, -1.39, -0.18, 0.19, -0.21, 0.35, 0.75, 1.63, 0.54, 0.24, -0.81, -0.21, 0.6], "report": "Means over 128 cells, each ± its standard error. Learned potentials melted, quenched and relaxed them, and r²SCAN relaxed their middles further.\nThreshold shift from the blank: −0.21 ± 0.08 V. Single cells scatter by 0.89 V, with quartiles of −0.76, −0.22 and +0.43 V.\nThat is a dipole of −0.08 ± 0.03 D for each added cation, counted positive where the hafnia's side is positive.\nFrom the stack with no layer, the shift would be +0.05 ± 0.08 V. The check against measurements didn't settle which zero is better. The two zeros give opposite signs here.\nFormal ionic charges on the same atoms, with no electronic screening, would give −0.49 ± 0.29 V from the blank.\nIn 4 of the cells, HSE06 at fixed atoms moves the shift by +0.01 ± 0.01 V. That isn't included.\nNo measured shift was compared for Be.\nNo measured shift was compared for Li.\nBe: effective coordination number 3.2, with Be–O bonds of 1.57 Å. Of its oxygens, 50% also bind Si and 60% Hf. Its depths have a standard deviation of 2.0 Å.\nLi: effective coordination number 3.1, with Li–O bonds of 1.98 Å. Of its oxygens, 67% also bind Si and 49% Hf. Its depths have a standard deviation of 2.4 Å.\nAgainst the stack with no layer, Si–O–Si bridges change by −2.8 ± 0.2 a cell, and oxygens on just one Si by +5.8 ± 0.4. Against the blank, whose HfO₂ itself opens about two bridges, they change by −0.8 ± 0.2 and +1.7 ± 0.4.\nThickness added to the stack with no layer: +1.07 ± 0.02 Å. The melt was held 1.01 Å taller, by an assumed 14.0 Å³ for each added cation with its oxygen, so this thickness mostly repeats an input.\nGap of the whole slab: 5.06 ± 0.05 eV, against 5.09 in the blank. It is r²SCAN's mean of 3.92 eV, plus the 1.14 eV that HSE06 adds in 4 of the cells.\nIn r²SCAN the highest filled state lies 94% on O, with 33% in the two unmelted outer layers. In r²SCAN the lowest empty state lies 54% on Hf, 42% on O, with 70% in the two unmelted outer layers. A state's shares are as our DFT code divides it among the atoms, and another division would give other shares.\nEnergy to take in a cation from BeO (space group 186, relaxed in r²SCAN in VASP) and Li₂O (space group 225, relaxed in r²SCAN in VASP): +0.19 ± 0.03 eV. It includes what the fast quench leaves in the glass.\nr²SCAN's root mean square force on the melted atoms was 0.18 eV/Å before it relaxed them. The largest force left in a cell has a median of 0.09 eV/Å, and is at most 1.31.", "run_times": ["melt and quench of 2 cells with the learned potential PET-MAD, 64 runs (159 atoms): 2,230 to 5,603 s each on 4 vCPUs (AMD EPYC, Intel Xeon).", "r²SCAN relaxation in our DFT code, 128 runs (159 atoms): 107 to 1,411 s each on 16 vCPUs (AMD EPYC, Intel Xeon).", "HSE06 single point in our DFT code, 4 runs (159 atoms): 487 to 757 s each on 16 vCPUs (AMD EPYC, Intel Xeon)."]}